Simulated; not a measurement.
{"formula": "La2NiBi", "space_group": "Pnma", "property": "surface energy and work function", "of": {"face": "(1 0 0)", "termination": "Bi, with La at 0.48 Å and Ni at 2.32 Å beneath it as cut"}, "method": {"name": "r²SCAN+rVV10 on a slab", "program": "dft", "known_error": "In our r²SCAN tests on four faces of Fe and Ni, work functions were 0.25 to 1.0 eV too low, and Fe's mean surface energy matched measurement; other magnets' are untested."}, "notes": ["The slab was started in the crystal's magnetic order, and no other was tried at the face.", "The surface stress is rough: in our test on one face of a metal, it went from 0.8 to 1.9 N/m with the mesh and the thickness.", "The cut isn't flat, but goes round some atoms.", "The cut breaks 18.2 La–Bi (3.37 to 3.60 Å) bonds per nm², for the two new faces together.", "The slab is bare and stoichiometric. A learned potential (PET-OMat) chose its cut and starting positions, from which r²SCAN+rVV10 relaxed it. A reconstruction may have been missed, and no other thickness was tried.", "The values leave out spin–orbit coupling."], "caution": "The crystal's structure or ground state is in some doubt; see the notes after the results.", "structure": {"cell": {"a": 8.366, "b": 4.616, "c": 11.891}, "sites": [["La", "4c", 0.0392, 0.25, 0.1973], ["La", "4c", 0.2757, 0.25, 0.9494], ["Ni", "4c", 0.4445, 0.25, 0.5168], ["Bi", "4c", 0.1674, 0.25, 0.6565]], "relaxed_in": "r²SCAN+rVV10", "starting_structure": "a calculated one from the Open Quantum Materials Database", "slab": {"atoms": 32, "thickness_A": 16.7, "surface_cell": {"a": 4.62, "b": 11.89, "gamma": 90.0}}}, "values": {"surface_energy_J_per_m2": 1.09, "work_function_eV": 3.54, "tensile_surface_stress_averaged_over_directions_N_per_m": 0.6, "outer_atoms_move_out_from_slab_middle_A": {"Bi": -0.01}}, "ground_state": {"method": "r²SCAN+rVV10", "program": "dft", "energy_above_hull_meV_per_atom": 0, "magnetic_order": "antiferromagnetic"}, "notes_on_the_results": {"notes": ["Another cut of this face gives 0.98 J/m², as the mean of its two sides.", "The remaining notes are on the crystal's structure and ground state.", "Only some starts reach its moments, and DFT often gives such a metal moments that the real one lacks, so this one's may not be real."]}, "run_times": {"this_property": ["The learned potential PET-OMat, first guess at the structure, which DFT may not use (16 atoms): 12 s on 4 vCPUs (AMD EPYC).", "The learned potential PET-OMat, screening and relaxations of candidate slabs, 3 runs (at most 96 atoms): from 31 s (1 face) to 4.1 min (15 faces) on 16 vCPUs, summing to 5.3 min.", "r²SCAN+rVV10 relaxation in a fixed cell, 4 runs (spin-polarised, cell with vacuum): from 5.8 min (32 atoms, 32 k-points, 6 steps) to 7.7 min (16 atoms, 40 k-points, 7 steps) on 16 vCPUs (AMD EPYC), summing to 27 min.", "r²SCAN+rVV10 single point, 7 runs (spin-polarised): from 2.8 min (16 atoms, 480 k-points) to 12 min (32 atoms, 48 k-points, cell with vacuum) on 16 vCPUs (AMD EPYC), summing to 37 min.", "Together these used 18 vCPU-hours.", "These runs were for 4 cuts of its faces together."]}}